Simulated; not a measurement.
{"formula": "SrZr(PO4)2", "space_group": "P-1", "property": "lattice thermal conductivity", "of": {"temperature_K": 600}, "method": {"name": "the phonons' Boltzmann equation with three-phonon, four-phonon and isotope scattering, and wave-like tunnelling between branches, on forces from r²SCAN", "program": "The DFT code, phono3py 4.13 and FourPhonon 1.3, with our own scripts for the force constants", "known_error": "In our test of r²SCAN near 300 K on 7 crystals with such strongly damped phonons, it was typically a factor of 1.4 from the measured value, and mostly too low."}, "notes": ["The crystal is taken as perfectly ordered, and any mixing of its elements on one kind of site, as in a solid solution, would usually lower the conductivity, and greatly if their masses differ widely.", "The conductivity is a mean over directions, for the perfect lattice as it is at 0 K, whether or not that survives to this temperature.", "The force constants were fitted to the forces in 142 randomly displaced supercells, with Born charges found by perturbation theory with r²SCAN.", "The strongest bonds set the cubic forces' share, which says little of a loosely held atom.", "The carriers' medians are weighted by the heat that each mode carries, and that of the free path needn't be the product of the other two. These medians follow whichever modes still carry the heat, so more scattering can raise them.", "Branches are counted from the lowest at each wavevector.", "The phonons' mesh has 225 wavevectors, and a listed mode's share of the heat is that of all its equivalent wavevectors together. The modes nearest Γ also stand for the longer waves that the mesh misses, so their shares, and those of the lowest frequencies, depend on the mesh. The four-phonon rates are sampled at random, so the lifetime and share of a mode that is scattered mostly that way can be far off.", "Tunnelling between branches is in the conductivity, and is left out of the shares of the heat and of the medians.", "The grains' walls are taken to scatter every phonon. The values by axis within one grain have the bulk crystal's tunnelling.", "An element's sites are numbered in the order in which the structure lists them.", "Wavevectors q are in the reciprocal axes of the conventional cell.", "The remaining notes are on the crystal's structure and ground state.", "The gap in r²SCAN is typically 20 to 30% too narrow, by our tests."], "caution": "Some of these results are doubtful; see the notes after them.", "values": {"conductivity_W_per_m_K": 1.2, "conductivity_by_axis_W_per_m_K": {"a": 1.5, "b": 1.1, "c": 1.1}, "principal_conductivities_W_per_m_K": [0.98, 1.2, 1.5], "isotopically_pure_conductivity_W_per_m_K": 1.2, "conductivity_in_100_nm_grains_W_per_m_K": 1.2, "conductivity_by_axis_within_one_100_nm_grain_W_per_m_K": {"a": 1.4, "b": 1.1, "c": 1.1}, "frequency_below_which_heat_is_carried_in_100_nm_grains_cm-1": {"50%": 63, "90%": 550}, "percent_of_heat_by_the_lowest_three_branches_in_100_nm_grains": 57, "lattice_thermal_diffusivity_mm2_per_s": 0.45, "isochoric_heat_capacity_MJ_per_m3_K": 2.75, "heat_carriers": {"median_free_path_nm": 3.9, "median_speed_km_per_s": 3.0, "median_lifetime_ps": 1.5, "percent_of_heat_capacity_that_carries_half_the_heat": 0.63}, "frequency_below_which_heat_is_carried_cm-1": {"50%": 57, "90%": 489}, "percent_of_heat_by_frequency_cm-1": {"0 to 200": 78, "200 to 400": 11, "400 to 600": 3, "600 to 800": 1, "800 to 1000": 1, "1000 to 1200": 5}, "percent_of_heat_by_branch": {"1": 23, "2": 22, "3": 15, "4": 3, "5": 2, "6": 2, "7 to 72": 33}, "modes_that_carry_the_most_heat": [{"branch": 3, "at": "q = (0, 1/5, 0)", "equivalent_wavevectors": 2, "frequency_cm-1": 48, "speed_km_per_s": 5.4, "lifetime_ps": 3.7, "percent_of_heat": 3.8}, {"branch": 2, "at": "q = (1/9, 0, 0)", "equivalent_wavevectors": 2, "frequency_cm-1": 31, "speed_km_per_s": 4.2, "lifetime_ps": 7.2, "percent_of_heat": 3.5}, {"branch": 2, "at": "q = (0, 0, 1/5)", "equivalent_wavevectors": 2, "frequency_cm-1": 27, "speed_km_per_s": 3.8, "lifetime_ps": 6.5, "percent_of_heat": 3.1}, {"branch": 3, "at": "q = (0, 0, 1/5)", "equivalent_wavevectors": 2, "frequency_cm-1": 45, "speed_km_per_s": 5.2, "lifetime_ps": 3.2, "percent_of_heat": 3.0}, {"branch": 3, "at": "q = (1/9, 0, 0)", "equivalent_wavevectors": 2, "frequency_cm-1": 47, "speed_km_per_s": 6.0, "lifetime_ps": 3.0, "percent_of_heat": 3.0}, {"branch": 1, "at": "q = (1/9, 0, 0)", "equivalent_wavevectors": 2, "frequency_cm-1": 24, "speed_km_per_s": 3.4, "lifetime_ps": 8.2, "percent_of_heat": 2.6}, {"branch": 2, "at": "q = (0, 1/5, 0)", "equivalent_wavevectors": 2, "frequency_cm-1": 36, "speed_km_per_s": 3.9, "lifetime_ps": 4.2, "percent_of_heat": 2.3}, {"branch": 1, "at": "q = (1/9, 0, −1/5)", "equivalent_wavevectors": 2, "frequency_cm-1": 33, "speed_km_per_s": 3.3, "lifetime_ps": 6.9, "percent_of_heat": 2.2}], "heat_capacity_weighted_anharmonic_linewidth_percent_of_frequency": 6.6, "that_linewidth_without_four_phonon_scattering_percent": 4.4, "cubic_forces_at_classical_thermal_displacements_percent_of_harmonic": 19, "four_phonon_percent_of_heat_carrying_phonons_scattering": 23, "tunnelling_percent_of_conductivity": 46}, "structure": {"cell": {"a": 5.143, "b": 7.753, "c": 7.911, "alpha": 92.6, "beta": 95.97, "gamma": 90.35}, "sites": [["Sr", "2i", 0.1988, 0.0241, 0.2705], ["Zr", "2i", 0.1614, 0.5268, 0.2224], ["P", "2i", 0.2847, 0.2492, 0.872], ["P", "2i", 0.2995, 0.7098, 0.6251], ["O", "2i", 0.0617, 0.6858, 0.7281], ["O", "2i", 0.0878, 0.2574, 0.7091], ["O", "2i", 0.192, 0.4175, 0.9663], ["O", "2i", 0.2387, 0.0872, 0.961], ["O", "2i", 0.2697, 0.5803, 0.4732], ["O", "2i", 0.3105, 0.8971, 0.5778], ["O", "2i", 0.4301, 0.7266, 0.1679], ["O", "2i", 0.4518, 0.3335, 0.2594]], "relaxed_in": "r²SCAN", "starting_structure": "a calculated one from the Materials Project"}, "ground_state": {"method": "r²SCAN", "program": "dft", "energy_above_hull_meV_per_atom": 5, "magnetic_order": "none"}, "notes_on_the_results": {"notes": ["The direction of the lowest principal value lies 44° from the normal to a and b.", "The conductivity would be 21% higher without four-phonon scattering, and unchanged in the relaxation-time approximation.", "Our own correction for the longest sound waves, which phono3py's mesh samples poorly, gives 9% of the conductivity.", "Tunnelling isn't calculated again for the mean values without four-phonon scattering, with one isotope of each element and in grains, but is held at 0.57 W/(m K).", "By the fitted force constants, the lowest optical mode at Γ is 60 cm⁻¹, moving the atoms mostly along a, with 55% of its kinetic energy on Sr and 32% on O (12% on O8); and the lowest mode of the waves that double the cell, at q = (1/2, 0, 1/2), is 48 cm⁻¹, with 55% of its kinetic energy on Sr, 28% on O (11% on O6) and 15% on Zr.", "At 600 K its phonons are strongly damped. Heat then also shifts their frequencies, which is left out, and can change the value by a third or more.", "A separate calculation of its harmonic spectrum, by frozen waves, found no imaginary mode at its own wavevectors."]}, "run_times": {"this_property": ["Drawing of randomly displaced supercells: 4 s on 4 vCPUs (Intel Xeon).", "r²SCAN single point, 146 runs: from 7 s (72 atoms, 4 k-points) to 37 s (120 atoms, 4 k-points) on 16 vCPUs (AMD EPYC), summing to 39 min.", "r²SCAN DFPT permittivity and Born charges with their ground state (24 atoms, 36 k-points, further k-points of its own for the field's response): 16 s on 16 vCPUs (AMD EPYC).", "phono3py and FourPhonon, phonon Boltzmann transport with three-phonon scattering and randomly sampled four-phonon processes, after a fit of force constants to given forces (24 atoms, 225 three-phonon q-points): 26 min on 16 vCPUs (AMD EPYC).", "Together these used 17 vCPU-hours."]}}